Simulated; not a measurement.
{"formula": "K2Li2CeSe4", "space_group": "C2/m", "property": "Bader charges", "method": {"name": "r²SCAN+rVV10, with Bader's analysis of the density", "program": "our DFT code", "known_error": "In our tests on over 100 crystals, our DFT code's and VASP's mean charges of an element differed by 0.01 e in the median, and by about 0.3 e at most, in perchlorates, where our DFT code's match a calculation with all the electrons."}, "notes": ["Sites are numbered by element in the order of the structure's list, and are given only where an element's atoms differ by 0.05 e or more.", "A Bader charge is not an oxidation state: in a salt it's usually smaller, and in an alloy it also counts how the atoms share the space.", "Our own script averages the atoms' charges, and gives any maximum of the density on a bond between two like atoms of a non-metal or metalloid to those atoms.", "The remaining notes are on the crystal's structure and ground state.", "r²SCAN leaves the 4f electron of trivalent Ce at the Fermi level, which can make an insulator a metal. A partly filled 4f shell has several states in r²SCAN, and a calculation can end in one that is up to 0.1 eV per atom above the lowest."], "caution": "The crystal's structure or ground state is in some doubt; see the notes after the results.", "structure": {"cell": {"a": 15.309, "b": 4.251, "c": 7.674, "beta": 110.43}, "sites": [["K", "4i", 0.1379, 0, 0.5627], ["Li", "4i", 0.3174, 0, 0.0097], ["Ce", "2a", 0, 0, 0], ["Se", "4i", 0.1977, 0, 0.1778], ["Se", "4i", 0.4839, 0, 0.2391]], "relaxed_in": "r²SCAN+rVV10", "starting_structure": "a calculated one from the Alexandria database"}, "values": {"mean_charges_e": {"K": 0.81, "Li": 0.87, "Ce": 1.84, "Se": -1.3}, "charges_of_unlike_sites_e": {"Se1": -1.4, "Se2": -1.2}, "mean_basin_volumes_Å3": {"K": 22.2, "Li": 3.6, "Ce": 19.5, "Se": 40.7}}, "ground_state": {"method": "r²SCAN+rVV10", "program": "our DFT code", "energy_above_hull_meV_per_atom": 1, "magnetic_order": "none"}, "notes_on_the_results": {"notes": ["The remaining notes are on the crystal's structure and ground state.", "At its size, the gap in r²SCAN+rVV10 is typically 20 to 40% too narrow, by our tests, and can be under half the real one.", "Its Ce comes out tetravalent, with no moment, which is doubtful in a compound without N, O, F or Cl: in our tests Ce was trivalent in all 30 such compounds that had a gap and a measured structure, though most of their formulas ask for that. So the real crystal, if it exists, may have moments on Ce, and then a narrower gap or none, whatever the method's usual error."]}, "run_times": {"this_property": ["Our DFT code, r²SCAN+rVV10 single point with Bader charges (9 atoms, 160 k-points): 2.0 min on 4 vCPUs (Intel Xeon)."]}}